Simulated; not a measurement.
{"formula": "Lu2SiO5", "space_group": "C2/c", "property": "point defect", "of": {"defect": "P on Si's site"}, "method": {"name": "r²SCAN supercell at one k-point, searched from several starting structures in PBEsol, corrected for its size, and set against HSE06's band edges", "program": "VASP 6.6.1, with our DFT code for the band edges and the permittivity, and pydefect 0.10.1 for the correction"}, "notes": ["Charges from +1 to −1 were calculated, in a supercell of 96 atoms whose images lie 10.2 Å apart. There, at one mean-value k-point, away from Γ, VASP relaxed twelve defect structures with PBEsol, and then, with r²SCAN, the best at each charge that the defect held. A relaxation stops, often at its first step in the second functional, once it is predicted to gain under 4 meV more in the first or 8 meV in the second, and that gain is counted. One that runs out of steps may have up to 50 meV left. The size correction (after Kumagai and Oba) uses a static permittivity of 9.4 to 12.2 by axis.", "The remaining notes are on the crystal's structure and ground state.", "The gap in r²SCAN is typically 20 to 30% too narrow, by our tests."], "caution": "Some of these results are doubtful; see the notes after them.", "structure": {"cell": {"a": 14.256, "b": 6.641, "c": 10.225, "beta": 122.16}, "sites": [["Lu", "8f", 0.0371, 0.2438, 0.4675], ["Lu", "8f", 0.1408, 0.1225, 0.8371], ["Si", "8f", 0.1823, 0.4076, 0.3067], ["O", "8f", 0.0177, 0.0969, 0.8976], ["O", "8f", 0.0889, 0.4918, 0.1367], ["O", "8f", 0.1203, 0.2108, 0.325], ["O", "8f", 0.2018, 0.1502, 0.6769], ["O", "8f", 0.202, 0.4281, 0.9367]], "relaxed_in": "r²SCAN", "starting_structure": "a measured one from the Crystallography Open Database"}, "values": {"host_band_gap_eV": 6.25, "stable_charges": [1, -1], "further_charges_may_be_stable": true, "transition_levels": [{"charges": "+1/-1", "above_valence_band_eV": 5.25, "below_conduction_band_eV": 1.0}], "formation_energy_with_fermi_level_at_valence_band_top_eV": {"+1": -3.54, "-1": 6.96}, "formation_energy_with_fermi_level_in_mid_gap_eV": -0.41, "growth_for_these_energies": {"favours_the_defect": "most", "chemical_potentials_from_elements_at_0_K_eV": {"P": 0.0, "Si": -1.72}, "in_equilibrium_with": ["elemental P", "solid Lu₂O₃ from the Materials Project", "solid LuPO₄ from the Materials Project"]}}, "ground_state": {"method": "r²SCAN", "program": "our DFT code", "energy_above_hull_meV_per_atom": 0, "magnetic_order": "none"}, "notes_on_the_results": {"notes": ["Aligned by the mean electrostatic potential, HSE06's valence-band top lies 0.91 eV below r²SCAN's, and its conduction-band bottom 0.32 eV above r²SCAN's, whose gap is 5.02 eV with the supercell's settings. Unless it is said below, a deep level stays put while those edges move, so its depth changes by that edge's shift.", "The level (+1/−1) is where those two charges cross, but the charge 0 may be stable between them, since the search for a trapped electron found only one that has at most a quarter of its orbital on any one atom, and whose depth this method can't give. Such a carrier can still be a small polaron that one atom shares with its neighbours. By r²SCAN or r²SCAN+rVV10, with the self-interaction taken out, most that we examined had over two thirds of their orbital on seven atoms. The charge of −1 may not be stable at all, since the state at a charge of 0 may lie lower.", "At a charge of +1, it has 4 O at 1.53 to 1.55 Å, where Si had 4 O at 1.62 to 1.64 Å. At a charge of −1, it has 3 O at 1.58 to 1.62 Å, where Si had 4 O at 1.62 to 1.64 Å (of which 1 O is now 3.04 Å away), and lies 0.9 Å off the site, and one O atom has moved 0.8 Å away from the defect's site.", "These further numbers aren't settled. A state at a charge of 0 isn't counted, since a carrier might trap itself more deeply. If it is counted, then by r²SCAN's own states, at +1, 0 and −1, the metastable (+1/0) lies 0.10 eV below the conduction-band bottom. At a charge of 0 the search for a trapped electron found one that is bound by 0.68 eV, but only 24% of it lies on its leading atom. The distortion that traps the electron costs 2.98 eV, so that its light would peak at 2.59 eV.", "O₂ is taken as no richer than at 1000 K and 1 bar, and all else is at 0 K. With the Fermi level less than 3.54 eV above the valence-band top its energy is below zero, so it would form until it had pushed the Fermi level back.", "Only the nearest neighbours are listed, so longer bonds may be left out. HSE06 often makes so wide a gap too narrow, by a few tenths of an eV or, in the widest, by over 2 eV, so levels may lie further from one edge or both than is given, and one just inside the true gap may be missed. The edges' error also passes into the formation energies of charged states, and of those with a shallow or localised carrier.", "The remaining notes are on the crystal's structure and ground state.", "An estimate puts this formula's other structure higher. It rests on a stored DFT result in our DFT code's r²SCAN."], "on_the_method": {"known_error": "Twenty donors' levels were 0.15 eV from measured ones on average, but the seven deeper than 0.1 eV were 0.4 off and the worst 1.4; formation energies were 0.5 eV off for Schottky and Frenkel pairs, nearly all in halides, and a like calculation of neutral oxygen vacancies was 0.8 eV off."}}, "run_times": {"this_property": ["Our DFT code, r²SCAN single point (32 atoms, 30 k-points): 24 s on 4 vCPUs (AMD EPYC).", "Our DFT code, HSE06 single point (32 atoms, 16 k-points): 1.9 min on 16 vCPUs (AMD EPYC).", "Our DFT code, r²SCAN single point with band energies (32 atoms, 60 k-points, bands at 4 k-points): 16 s on 16 vCPUs (AMD EPYC).", "Our DFT code, r²SCAN DFPT Γ-point phonons, permittivity and Born charges with their ground state (32 atoms, 30 k-points, further k-points of its own for the field's response): 1.9 min on 16 vCPUs (AMD EPYC).", "pydefect, finite-size charge corrections, 19 runs: 2 to 7 s each on 4 vCPUs, summing to 54 s.", "Its runs, timed or not, include those on the perfect crystal, and any on an element, but not those behind its hull of competing phases."]}}